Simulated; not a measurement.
{"formula": "Hg2MoO4", "space_group": "C2/c", "property": "relaxed structure and formation energy", "method": {"name": "r²SCAN+rVV10", "program": "dft", "known_error": "On layered crystals in our tests, it missed measured formation enthalpies by 0.08 eV per atom and volumes by 1.9% on average. Its competing phases and elements may have used any of our builds. Put on one zero, their energies agreed within 0.13 meV per atom in nine of ten, but about one magnetic run in fifty ended in another state."}, "notes": ["A learned potential took the relaxation's first steps, and DFT finished it. No distortion of lower symmetry was looked for, except any that an order of spins or orbitals brings, so the crystal may be unstable against one.", "The values with spin–orbit coupling rest on a further run, with no atom moved. All the others leave it out.", "The hull is built from a list of measured and predicted phases of these elements, in the same method. Most of those were relaxed by a learned potential and then loosely by DFT, which in a few left the potential's cell as it was.", "In our tests the cohesive energies of 22 transition metals missed by 0.4 eV per atom on average, and a compound carries its elements' errors in proportion.", "A label such as O1 counts that element's sites, in the structure's order.", "The formation energy is relative to solid Hg, bcc Mo and O₂ molecules.", "The gap in r²SCAN+rVV10 is typically 20 to 30% too narrow, by our tests."], "structure": {"cell": {"a": 8.694, "b": 11.555, "c": 4.885, "beta": 114.48}, "sites": [["Hg", "8f", 0.1403, 0.1075, 0.4822], ["Mo", "4e", 0, 0.6016, 0.25], ["O", "8f", 0.1345, 0.451, 0.1444], ["O", "8f", 0.1433, 0.305, 0.6983]], "relaxed_in": "r²SCAN+rVV10", "before_relaxation": {"source": "a calculated one from the Materials Project", "space_group": "C2/c", "cell": {"a": 8.792, "b": 11.746, "c": 4.928, "beta": 115.01}, "sites": [["Hg", "8f", 0.1422, 0.1089, 0.4806], ["Mo", "4e", 0, 0.6007, 0.25], ["O", "8f", 0.1345, 0.4517, 0.1432], ["O", "8f", 0.1403, 0.3073, 0.6977]]}}, "values": {"formation_energy_eV_per_atom": -1.4, "energy_above_hull_meV_per_atom": 0, "cohesive_energy_eV_per_atom": 4.1, "band_gap_eV": 1.9, "gap_is_direct": false, "least_direct_gap_eV": 1.98, "density_g_per_cm3": 8.35, "volume_Å3_per_atom": 15.95, "magnetic_order": "none", "formation_energy_with_spin_orbit_eV_per_atom": -1.396, "band_gap_with_spin_orbit_eV": 1.88, "least_direct_gap_with_spin_orbit_eV": 1.95, "dimensions_of_bonding": 3, "is_polar": false, "nearest_neighbours_Å": {"Mo–O": 1.74, "Hg–O": 2.16}, "neighbours": {"Hg": "3 O (1 at 2.16, 1 at 2.51 and 1 at 2.59 Å) and 1 Hg at 2.55 Å [HgO₃, with angles of 83, 85 and 95°; 1 more O at 2.91 Å]", "Mo": "6 O (2 at 1.74, 2 at 1.89 and 2 at 2.27 Å) [MoO₆ octahedron, uneven bonds, angles 71 to 104°]", "O1": "2 Mo at 1.89 and 2.27 Å and 1 Hg at 2.16 Å", "O2": "1 Mo at 1.74 Å and 2 Hg at 2.51 and 2.59 Å"}, "shortest_distances_of_other_pairs_Å": {"Mo–Mo": 3.39, "Hg–Mo": 3.73}, "lowest_mixture_of_other_formulas": [{"formula": "HgMoO4", "space_group": "C2/c", "share_of_atoms": 0.857, "formation_energy_eV_per_atom": -1.613, "structure_is_from": "the Materials Project"}, {"formula": "Hg", "share_of_atoms": 0.143}], "energy_above_that_mixture_meV_per_atom": -18}, "notes_on_the_results": {"notes": ["Through its 3 O, Hg shares an edge with 1 Hg, and corners with 4 Mo. Through its 6 O, Mo shares edges with 2 Mo, and corners with 8 Hg.", "Another structure of this formula, one from the Materials Project in space group P2_1/c, lies 20 meV per atom above the crystal.", "The relaxed crystal is itself among the listed phases, one from the Materials Project, and the Materials Project or the COD lists a sample in its space group.", "No moments survive from a start with parallel spins.", "The band gap is indirect, from a point near k = (0.4, 0, −0.29) to a point near k = (0.7, 0, −0.43). At their nearest, the two edges' k-points lie 0.24 Å⁻¹ apart. The least direct gap lies at a point near k = (0.47, 0.01, −0.34). Here k is in the reciprocal axes of the conventional cell."]}, "run_times": {"relaxation_and_ground_state": ["r²SCAN+rVV10 single point, 2 runs (14 atoms): 12 s (36 k-points) and 17 s (45 k-points, spin-polarised) on 4 vCPUs.", "r²SCAN+rVV10 relaxation, 2 runs (14 atoms): 10 s (45 k-points, 9 steps) and 10 s (200 k-points, 2 steps) on 16 vCPUs (AMD EPYC).", "r²SCAN+rVV10 single point with band energies, 2 runs (14 atoms, 45 k-points): 7 s (bands at 95 k-points) and 7 s (bands at 47 k-points) on 16 vCPUs (AMD EPYC).", "r²SCAN+rVV10 single point with band energies, 3 runs (14 atoms, 45 k-points): from 11 s (bands at 15 k-points) to 17 s (bands at 26 k-points) on 4 vCPUs, summing to 40 s.", "r²SCAN+rVV10+SOC single point with band energies (14 atoms, 36 k-points, bands at 14 k-points): 11 s on 16 vCPUs (AMD EPYC).", "Together these used 17 vCPU-minutes."]}}